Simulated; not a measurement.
{"formula": "K3Mo10O30", "space_group": "C2/m", "property": "relaxed structure and ground state", "method": {"name": "PBE+U (U = 4.38 eV on Mo)", "program": "dft", "in_general": "The crystal is relaxed with density functional theory in a plane-wave PAW code, using PBE+U, with spin. That is PBE, a GGA functional, with Dudarev's U of 2.4 eV on V, 2.8 eV on Cr, 3.9 eV on Mn, 3.5 eV on Fe, 3.32 eV on Co, 6.2 eV on Ni, 4.38 eV on Mo and 6.2 eV on W. DFT starts from a learned potential's guess (PET-MAD or PET-OMat) where that lies near the starting structure, and from the starting structure too where the guess goes far. A few collinear magnetic orders are tried wherever a moment survives, and the relaxation keeps the starting symmetry unless such an order, or an order of the orbitals, lowers it. All this is at 0 K, for perfectly ordered crystals, without zero-point energy, spin–orbit coupling or long-range dispersion forces. Each U acts on the metal's d orbitals, made orthogonal to its neighbours' orbitals. The values are those that Wang et al. use (2021, Sci. Rep. 11, 15496), but we refitted V's, Cr's and Fe's to measured enthalpies, since theirs act on other orbitals and are too strong on these. With a U the d electrons can settle in several states. So where a magnetic ion's electrons have a choice of orbitals, or a magnet has little or no gap, the DFT code searches for the lowest state within the cell. Where its orbitals have less symmetry than the crystal, the atoms are free to follow.", "caveats": ["The reference energies of O₂, F₂, Cl₂ and each metal with a U, and most values of U, were fitted to measured formation enthalpies, which may have included this crystal's."]}, "values": {"volume_Å3_per_atom": 15.11, "density_g_per_cm3": 3.98, "formation_energy_eV_per_atom": -2.013, "band_gap_eV": 0.0, "magnetic_order": "ferromagnetic", "net_spin_moment_μB_per_formula_unit": 1.0, "largest_atomic_spin_moment_μB": 0.24}, "structure": {"cell": {"a": 19.201, "b": 7.605, "c": 10.322, "beta": 120.42}, "sites": [["K", "2a", 0, 0, 0], ["K", "4i", 0.3189, 0, 0.7695], ["Mo", "4i", 0.2777, 0, 0.3288], ["Mo", "8j", 0.0766, 0.2443, 0.4577], ["Mo", "8j", 0.1393, 0.251, 0.8459], ["O", "4e", 0.25, 0.25, 0], ["O", "4i", 0.0765, 0, 0.4879], ["O", "4i", 0.1419, 0, 0.8296], ["O", "4i", 0.1854, 0, 0.1665], ["O", "4i", 0.2559, 0, 0.4711], ["O", "4i", 0.3439, 0, 0.188], ["O", "4i", 0.4133, 0, 0.5075], ["O", "8j", 0.0404, 0.2559, 0.6462], ["O", "8j", 0.0936, 0.2801, 0.9484], ["O", "8j", 0.0941, 0.2427, 0.3118], ["O", "8j", 0.1834, 0.2588, 0.6583]], "relaxed_in": "PBE+U (U = 4.38 eV on Mo)", "starting_structure": "a measured one from the Crystallography Open Database", "before_relaxation": {"space_group": "C2/m", "cell": {"a": 18.255, "b": 7.564, "c": 9.894, "beta": 117.6}, "sites": [["K", "2a", 0, 0, 0], ["K", "4i", 0.3118, 0, 0.7803], ["Mo", "4i", 0.2741, 0, 0.3264], ["Mo", "8j", 0.0795, 0.2446, 0.4572], ["Mo", "8j", 0.1385, 0.2501, 0.8463], ["O", "4e", 0.25, 0.25, 0], ["O", "4i", 0.0801, 0, 0.4891], ["O", "4i", 0.1412, 0, 0.8305], ["O", "4i", 0.1809, 0, 0.1633], ["O", "4i", 0.2502, 0, 0.474], ["O", "4i", 0.3437, 0, 0.187], ["O", "4i", 0.4109, 0, 0.5067], ["O", "8j", 0.0379, 0.254, 0.6459], ["O", "8j", 0.0884, 0.2821, 0.9508], ["O", "8j", 0.1014, 0.2444, 0.3085], ["O", "8j", 0.1853, 0.2578, 0.661]]}}, "measured": ["Measured at an unlisted temperature: a = 18.255 Å, b = 7.564 Å, c = 9.894 Å and β = 117.60° (Zeitschrift für Kristallographie 149, 127, 1979; COD 8103530). The relaxed volume is 7.4% larger. In the measured cell, the relaxed fractional coordinates put every atom within 0.21 Å of its measured place."], "notes_on_the_results": {"notes": ["Relaxed K₃Mo₁₀O₃₀: space group C2/m, 43 atoms in the primitive cell, 15.11 Å³ per atom, 3.98 g/cm³", "Neighbours: K1 has 10 O (4 at 3.00, 2 at 3.07 and 4 at 3.34 Å) [2 more O at 3.92 Å]. K2 has 7 O at 2.68 to 3.02 Å. Mo1 has 6 O (2 at 1.72, 2 at 1.96 and 2 at 2.31 to 2.37 Å, the nearest two 105° apart) [MoO₆ octahedron, uneven bonds, angles 73 to 105°]. Mo2 has 6 O (5 at 1.70 to 2.05 and 1 at 2.38 Å) [MoO₆ octahedron, uneven bonds, angles 73 to 110°]. Mo3 has 6 O (1 at 1.70, 4 at 1.90 to 1.98 and 1 at 2.48 Å) [MoO₆ octahedron, uneven bonds, angles 72 to 103°]. O1, O2 and O3 have 2 Mo at 1.88 to 1.92 Å (161 to 180° apart). O4 has 1 Mo at 1.72 Å and 1 K at 3.07 Å. O5 has 1 Mo at 1.72 Å and 1 K at 2.68 Å. O6 and O8 have 3 Mo (2 at 1.94 to 1.98 and 1 at 2.37 to 2.38 Å, the nearest two 144 to 146° apart). O7 has 3 Mo (2 at 1.97 and 1 at 2.31 Å, the nearest two 162° apart). O9 has 1 Mo at 1.70 Å and 2 K at 3.00 and 3.02 Å. O10 has 1 Mo at 1.70 Å and 2 K at 2.96 and 3.34 Å. O11 has 3 Mo (1 at 1.96, 1 at 2.05 and 1 at 2.48 Å, the nearest two 106° apart) and 1 K at 2.99 Å. The shortest Mo–Mo distance is 3.20 Å.", "Formation energy: −2.013 eV per atom, from bcc K (space group Im-3m), Mo's fitted energy and O₂'s fitted energy.", "Magnetism: ferromagnetic, with a net moment of 1.00 μB per formula unit (μ₀M = 0.018 T). The pairs that O bridges at over 140° are Mo–O–Mo at 3.71 Å (161°) and 3.89 Å (162°). The moments within atomic spheres, whose radii are about 0.4 of each atom's shortest bond and so grow with it, are Mo2 0.24, Mo3 −0.11, O1 0.07, O2 −0.12, O10 −0.04 μB.", "This is the lowest state found from 13 collinear starts. On the structure relaxed from parallel spins, rougher runs with fewer k-points give the states these energies in meV per magnetic atom, by the share of Mo2–Mo2 pairs that are opposed: parallel, 0; all at 3.47 Å and all at 6.26 Å, +20; this order, +26; all at 3.47 Å and none at 6.26 Å, +29. With each relaxed and with the full k-points, the best other state lies 25 meV per magnetic atom higher. The list leaves out further states, from +39 up. The atoms that count as magnetic here are 2/5 of the Mo.", "Occupations of the d shells' natural orbitals, out of 1 for each spin, with U = 4.38 eV on Mo: Mo1, 0.43, 0.42, 0.39, 0.38 × 2 in both spins; Mo2, majority 0.71, 0.42, 0.39, 0.38, 0.37 and minority 0.40, 0.36, 0.35 × 2, 0.25; Mo3, majority 0.57, 0.42, 0.38, 0.37 × 2 and minority 0.41, 0.38, 0.37, 0.36, 0.35.", "These electrons may settle in several states, and this is the lowest that a search found in this cell. A run that starts from free atoms' orbitals, with high parallel spins, ends instead in a metal. That lies 4 meV per atom above the lowest state that a search of the orbitals finds, with both on a starting guess that a learned potential had relaxed and DFT hadn't.", "Band gap (PBE+U): none, or under 0.05 eV, as the valence and conduction bands touch or nearly do. The density of states at the Fermi level, averaged over about 0.1 eV, is under 0.02 per eV per atom. It is a half-metal: the majority spin has a gap of 0.63 eV, with the Fermi level 0.41 eV above the gap's lower edge."]}, "run_times": {"this_calculation": ["The learned potential PET-MAD, first guess at the structure, which DFT may not use (43 atoms): 21 s on 4 vCPUs (AMD EPYC).", "PBE+U single point, 8 runs (spin-polarised): from 75 s to 4.3 min (both of those: 43 atoms, 36 k-points, light settings) on 16 vCPUs, summing to 20 min.", "PBE+U search for the lowest filling of the orbitals, 2 runs (43 atoms, 6 k-points, spin-polarised, light settings): 27 s to 8.7 min each on 4 vCPUs (AMD EPYC).", "PBE+U single point, 13 runs: from 7 s (43 atoms, 36 k-points, light settings) to 86 s (43 atoms, 135 k-points, spin-polarised) on 16 vCPUs, summing to 7.1 min.", "PBE+U single point, 2 runs (43 atoms, 10 k-points, spin-polarised, light settings): 16 to 19 s each on 4 vCPUs (AMD EPYC).", "PBE+U relaxation, 2 runs (43 atoms, spin-polarised): 68 s (72 k-points, 8 steps) and 4.3 min (135 k-points, 7 steps) on 16 vCPUs (AMD EPYC).", "PBE+U single point with band energies, 3 runs (43 atoms, 135 k-points, spin-polarised): from 86 s (bands at 30 k-points) to 1.9 min (bands at 82 k-points) on 16 vCPUs (Intel Xeon), summing to 4.8 min.", "Together these used 11 vCPU-hours."]}}